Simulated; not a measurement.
{"title": "Cl• breaking the last Si–Si back bond of (*Si)SiCl₃, on Si(100)-(2×1), with one Cl on each dimer atom (after 2 Cl₂)", "sort": "a radical's attack on the last back bond", "process": "chemical etching, by neutral molecules or atoms in a vacuum, with no ions, light or solvent", "equation": "(*Si)SiCl₃ + Cl(g) → *Si• + SiCl₄(g)", "notation": "A star marks an atom that is bound to the rest of the solid, a dot a dangling bond, and (g) one molecule or atom in the gas.", "surface": "Si(100)-(2×1), with one Cl on each dimer atom. Ge took the place of one of the Si atoms that bind the reacting atom to the solid. The surface had already been through (*Ge)(*Si)(*SiCl)SiCl + Cl₂(g) → (*Ge)(*Si)SiCl₂ + *SiCl₂. Then came (*Ge)(*Si)SiCl₂ + Cl₂(g) → (*Si)SiCl₃ + *GeCl. Each earlier step gave the lowest such product that a search found, whatever its barrier.", "molecules": ["Cl, chlorine atom"], "series": [{"series": "A radical breaks one of a surface atom's bonds (the etchant: Cl; the surface: Si(100)-(2×1), with one Cl on each dimer atom; the site: 1; the atom's end groups: Cl₃; the atom's bonds to the solid: 1; the atom that the radical attacks: the reacting one; the earlier steps: 2 × Cl₂; the kind of bond: one to the solid)", "what_changes": "the atom's replaced neighbours", "here": "1 Ge, bond to *Si (a back bond)"}, {"series": "A radical breaks one of a surface atom's bonds (the etchant: Cl; the surface: Si(100)-(2×1), with one Cl on each dimer atom; the site: 1; the atom's end groups at first: Cl; the atom that the radical attacks: the reacting one; the atom's replaced neighbours: 1 Ge; the kind of bond: one to the solid; the earlier steps' gas: Cl₂)", "what_changes": "the number of earlier steps on that atom, and where an atom has unlike bonds the one that breaks", "here": "2, (*Si)SiCl₃, bond to *Si (a back bond)"}, {"series": "A radical breaks one of a surface atom's bonds (the etchant: X; the surface: Si(100)-(2×1), with one X on each dimer atom; the site: 1; the bond: to *Si (a back bond); the atom's end groups: X₃; the atom's bonds to the solid: 1; the atom that the radical attacks: the reacting one; the earlier steps: 2 × X₂; the atom's replaced neighbours: 1 Ge)", "what_changes": "the halogen X", "here": "Cl"}], "method": {"slab": "The slab was cut from the bulk crystal, with 7 atomic layers and an H-capped back. The lowest 2 layers and their H are held. For this record DFT relaxed all but the 32 held atoms of the slab's 84 (GeSi₅₅H₁₆Cl₁₂), in a periodic cell of 10.87 by 10.87 Å at 90° (1.18 nm²) that is 27.5 Å high.", "dft": "Plane-wave PAW DFT, with a cutoff of 510 eV (around which the plane waves fade out), a 2×2 mesh of k-points shifted from Γ by 0.5 and 0.5 of a step, Gaussian smearing of 0.01 eV and a dipole correction. Each gas is one molecule in a box, at the same cutoff. Structures were converged on r²SCAN+rVV10's own forces, to 0.03 eV/Å unless a doubt says otherwise, by our optimiser, in which a learned potential only chooses the next point. Each energy is then a single point with a search for lower electronic states, magnetic ones included. The values in HSE06-D3(BJ), rev-vdW-DF2 and RPBE are such single points on r²SCAN+rVV10's structures, and not those methods' own minima or saddles. RPBE has no dispersion term, so can put a state that dispersion binds, as it does a large adsorbed molecule, far too high.", "search": "Paths were searched with the potential PET-MAD (PET-MAD-S 1.6, learned from r²SCAN without spin), with D3(BJ) added. From 1 choice of reacting atoms it relaxed 95 poses with the bonds half made, tried to climb from 1 of them to saddles, and drove the bonds from 10 other starts, and found 10 paths, repeats included. 3 of the lowest paths were then tried in DFT. The record gives one that runs downhill from the gas if there is one, and otherwise the lowest, preferring those without side reactions. Each saddle has a negative curvature in DFT, and was followed down on both sides. A lower path, or another reaction altogether, may exist. Any barrier between the gas and the path's start wasn't searched for in DFT. Beside those counts, a second search from 21 new starts, with another learned potential, offered DFT two further paths. Paths that begin after some other reaction were refused. The lowest product was also sought by a second search, from new starts. DFT also relaxed an adsorbed form that an earlier search had met on this surface, for this step or another. That gave the adsorbed complex. In a further try DFT led the etchant to the bond along 5 open lines, which PET-MAD had helped to choose. On a line, one of the etchant's atoms was held near points 0.2 Å apart while the rest relaxed roughly, and was then let go. Saddles were sought freely from the humps of any line that ended as asked. Of 5 starts, 5 gave the step's new bonds with no other change, and none took the etchant to another atom or bond. That gave no sound path that is over 0.1 eV lower.", "clusters": "A value “on a cluster” is the slab's in HSE06-D3(BJ), plus the named method's less HSE06-D3(BJ)'s on H15Cl6GeSi8, which is cut from each structure around the reacting atoms, with H on its 15 cut bonds. A gas is its own cluster. Those runs are the DFT code's, all-electron and scalar-relativistic, with the functionals in x2c-TZVPPall with added diffuse functions, and with no counterpoise correction. Whatever the cluster leaves out, such as most of a molecule's binding by dispersion, stays the hybrid's. As a test of the cut, the change from r²SCAN+rVV10 to HSE06-D3(BJ) in the barrier differs by 0.00 eV between cluster and slab, or 1% of that value.", "zero_point_terms": "They are harmonic, from the vibrations of 9 atoms at and around the reacting bonds, with all the others held.", "warnings": "The optimiser's points go through the program's interface for dynamics, which can warn of a trajectory's energy whenever the search jumps to an unrelated structure. A real change of electronic state at a given structure shows against its single point, and is then listed as a doubt."}, "known_errors": ["For five abstractions of H from silanes and germane by H or Br atoms in the gas, whose measured activation energies are 0.03 to 0.22 eV, r²SCAN+rVV10 and HSE06-D3(BJ) gave no barrier, and CCSD(T) on r²SCAN+rVV10's paths was 67% too low, so all missed our mark. The highest step of one atom's removal didn't predict the measured activation energies of eight whole etches of Si and SiO₂, and missed our mark. Three of those, all by halogens or their atoms, had a stage for which no path to a stable product was found, and the other five were off by 0.8 eV on average (about 80%).", "In a random 44 steps with a whole barrier, a harder search from another seed moved that by a mean 0.04 eV (3%), and lowered no highest saddle by over 0.05 eV, but in two it found only a barrier 0.3 or 0.5 eV (5 or 48%) higher. Of eight with a partial or stray path, it lowered one by 1.05 eV (75% of those barriers' mean). Of 11 with no barrier, it gave a saddle in one. ", "Energies are electronic ones, extrapolated to no smearing, with no zero-point, thermal or entropy terms and no spin–orbit coupling. They hold for this slab and coverage, and the slab's size wasn't varied for this case.", "A surface that earlier steps prepared may not be in its lowest form. ", "The earlier steps leave the group in a pit, where its neighbours' new atoms can press on it, and its leaving relieves that strain. ", "A radical's barrier depends on the side from which it comes, and even a harder search can miss the best side. "], "doubts": ["Semilocal DFT spreads an unpaired electron too widely, which usually lowers a radical's barriers, and can remove them.", "Spin–orbit coupling is left out. It lowers a free halogen atom more than a bound one, so energies from the gas are too low, slightly for Cl and most for I.", "Some of these results are doubtful; see the notes after them."], "reacting_bonds": {"mechanism_searched": "The radical binds to the reacting Si atom, and the bond parts. An attack on the bond's other atom is another step.", "site_and_mechanism": "directly", "bonds_to_form": ["Si49–Cl85"], "bonds_to_break": ["Si49–Si41"]}, "outcome": "One saddle was found on the path.", "values": [{"quantity": "barrier", "definition": "The energy of the saddle less that of the adsorbed complex. The path itself starts 0.06 eV above the latter, and no barrier between those two was calculated.", "eV": {"r²SCAN+rVV10": 0.49, "HSE06-D3(BJ)": 0.68, "rev-vdW-DF2": 0.4, "RPBE": 0.51, "ωB97M-V on a cluster": 0.75}, "agreement": "The slab's 3 methods with dispersion span 0.28 eV, or 57% of r²SCAN+rVV10's value.", "zero_point_term_to_add_eV": {"r²SCAN+rVV10": -0.01}}, {"quantity": "saddle's energy from the gas", "definition": "The energy of the saddle less that of the reactants apart. It's negative where the saddle lies below the gas's level.", "eV": {"r²SCAN+rVV10": 0.09, "HSE06-D3(BJ)": 0.35, "rev-vdW-DF2": -0.11, "RPBE": 0.34, "ωB97M-V on a cluster": 0.53}, "agreement": "The slab's 3 methods with dispersion disagree on the sign, and span 0.46 eV. RPBE, without dispersion, has the same sign as r²SCAN+rVV10.", "zero_point_term_to_add_eV": {"r²SCAN+rVV10": 0.0}}, {"quantity": "reverse barrier", "definition": "The energy of the saddle less that of the path's end.", "eV": {"r²SCAN+rVV10": 4.86, "HSE06-D3(BJ)": 4.93, "rev-vdW-DF2": 4.44, "RPBE": 6.08, "ωB97M-V on a cluster": 5.11}, "agreement": "The slab's 3 methods with dispersion span 0.49 eV, or 10% of r²SCAN+rVV10's value.", "zero_point_term_to_add_eV": {"r²SCAN+rVV10": -0.03}}, {"quantity": "adsorption energy", "definition": "The energy of the adsorbed complex less that of the reactants apart. It's negative where the gas binds, before it reacts. Only places near the reacting sites were searched.", "eV": {"r²SCAN+rVV10": -0.41, "HSE06-D3(BJ)": -0.33, "rev-vdW-DF2": -0.51, "RPBE": -0.17, "ωB97M-V on a cluster": -0.22}, "agreement": "The slab's 3 methods with dispersion agree on the sign, and span 0.18 eV, or 44% of r²SCAN+rVV10's value. RPBE, without dispersion, has the same sign as r²SCAN+rVV10.", "zero_point_term_to_add_eV": {"r²SCAN+rVV10": 0.01}}, {"quantity": "reaction energy", "definition": "The energy of the products apart less that of the reactants apart. It's negative where the step releases energy. The surface after was relaxed from this path's end, and may not be in its lowest form.", "eV": {"r²SCAN+rVV10": -4.45, "HSE06-D3(BJ)": -4.16, "rev-vdW-DF2": -4.24, "RPBE": -5.92, "ωB97M-V on a cluster": -4.19}, "agreement": "The slab's 3 methods with dispersion agree on the sign, and span 0.29 eV, or 7% of r²SCAN+rVV10's value. RPBE, without dispersion, has the same sign as r²SCAN+rVV10.", "zero_point_term_to_add_eV": {"r²SCAN+rVV10": 0.02}}, {"quantity": "reaction energy before anything leaves", "definition": "The energy of the path's end less that of the reactants apart.", "eV": {"r²SCAN+rVV10": -4.77, "HSE06-D3(BJ)": -4.57, "rev-vdW-DF2": -4.55, "RPBE": -5.74, "ωB97M-V on a cluster": -4.58}, "agreement": "The slab's 3 methods with dispersion agree on the sign, and span 0.22 eV, or 5% of r²SCAN+rVV10's value. RPBE, without dispersion, has the same sign as r²SCAN+rVV10.", "zero_point_term_to_add_eV": {"r²SCAN+rVV10": 0.03}}, {"quantity": "desorption energy of what leaves", "definition": "The energy of the products apart less that of the path's end. It includes the surface's relaxation afterwards, and no barrier to it was searched for.", "eV": {"r²SCAN+rVV10": 0.32, "HSE06-D3(BJ)": 0.41, "rev-vdW-DF2": 0.31, "RPBE": -0.19, "ωB97M-V on a cluster": 0.39}, "agreement": "The slab's 3 methods with dispersion agree on the sign, and span 0.10 eV, or 31% of r²SCAN+rVV10's value. RPBE, without dispersion, has the opposite sign to r²SCAN+rVV10.", "zero_point_term_to_add_eV": {"r²SCAN+rVV10": -0.01}}], "rate_constants": {"about": "log₁₀ of rates in s⁻¹ over one saddle at one site, by harmonic transition-state theory. Each takes its method's energies, and r²SCAN+rVV10's quantum vibrations of the atoms that the zero-point terms cover, with those under 50 cm⁻¹ raised to that. The spread is that of the methods with dispersion. It isn't the whole error, since tunnelling, other paths, anharmonic motion and the other atoms' entropy are left out. None is given where a barrier is too low for the theory, or from a molecule that the method binds by under 3kT. They haven't been checked against measurements, and aren't rates of growth or etching.", "tables": [{"of": "From the gas over the saddle. It's for a free site and an ideal gas at 1 Torr, and holds while adsorbed molecules mostly desorb again. None is given where they would mostly fill the site.", "rates": [{"celsius": 25, "log10_per_second": {"r²SCAN+rVV10": 2.8, "HSE06-D3(BJ)": -1.8, "rev-vdW-DF2": null, "RPBE": -1.5, "ωB97M-V on a cluster": -4.7}}, {"celsius": 250, "log10_per_second": {"r²SCAN+rVV10": 3.5, "HSE06-D3(BJ)": 0.9, "rev-vdW-DF2": null, "RPBE": 1.1, "ωB97M-V on a cluster": -0.8}}, {"celsius": 600, "log10_per_second": {"r²SCAN+rVV10": 3.9, "HSE06-D3(BJ)": 2.4, "rev-vdW-DF2": null, "RPBE": 2.5, "ωB97M-V on a cluster": 1.4}}]}, {"of": "From the adsorbed complex over the saddle. The molecule can desorb instead, so this doesn't rank gases by how readily they react.", "rates": [{"celsius": 25, "log10_per_second": {"r²SCAN+rVV10": 4.3, "HSE06-D3(BJ)": 1.1, "rev-vdW-DF2": 5.8, "RPBE": 4.1, "ωB97M-V on a cluster": -0.1}, "spread_in_decades": 5.9}, {"celsius": 250, "log10_per_second": {"r²SCAN+rVV10": 7.8, "HSE06-D3(BJ)": 6.0, "rev-vdW-DF2": 8.7, "RPBE": 7.7, "ωB97M-V on a cluster": 5.3}, "spread_in_decades": 3.4}, {"celsius": 600, "log10_per_second": {"r²SCAN+rVV10": 9.7, "HSE06-D3(BJ)": 8.6, "rev-vdW-DF2": 10.3, "RPBE": null, "ωB97M-V on a cluster": null}}]}, {"of": "Backwards from the path's end over the saddle. The molecule can desorb instead, so this doesn't rank gases by how readily they react.", "rates": [{"celsius": 25, "log10_per_second": {"r²SCAN+rVV10": -69.8, "HSE06-D3(BJ)": -70.9, "rev-vdW-DF2": -62.6, "RPBE": null, "ωB97M-V on a cluster": -74.0}, "spread_in_decades": 11.4}, {"celsius": 250, "log10_per_second": {"r²SCAN+rVV10": -34.6, "HSE06-D3(BJ)": -35.3, "rev-vdW-DF2": -30.5, "RPBE": null, "ωB97M-V on a cluster": -37.0}, "spread_in_decades": 6.5}, {"celsius": 600, "log10_per_second": {"r²SCAN+rVV10": -15.9, "HSE06-D3(BJ)": -16.3, "rev-vdW-DF2": -13.5, "RPBE": null, "ωB97M-V on a cluster": -17.3}, "spread_in_decades": 3.8}]}]}, "notes": ["A separate search over sites and conformers found no product of this equation alone that lies more than 0.05 eV below this path's."], "states": {"about": "All of these are r²SCAN+rVV10's, unless a key names another method. An atom's number is its place in the cell, and a bonded neighbour is any atom within about 1.3 times the sum of the covalent radii, which at a saddle can be a mere contact. Energies count from the surface before the step, with any arriving gas far away. An imaginary wavenumber is from DFT's curvature along a direction that the optimiser's model gave, so its size is a lower limit. Bader's charges are left out where their basins were doubtful, and on a slab with covalent bonds between like atoms, where their signs can mislead. Löwdin's are on another scale, and are too positive by the electrons that their orbitals miss, as their mean shows. Atoms' moments are Hirshfeld's. A slab's gap and edges are those of the whole thin slab at its k-points, surface states and underside included, so they aren't the material's own. Those points omit Γ, so they can overstate even the slab's gap, and serve only to compare states. Where a molecule has no bound empty level, its LUMO is a state of its box. The dipole is the whole cell's, and is positive where its positive end is on top.", "in_order": [{"state": "the surface before the step", "is": "a minimum", "lengths_Å": {"Si49–Si41": 2.48}, "bonded_neighbours_Å": {"Si41": "Si50 2.38, Si37 2.42, Si34 2.45, Si49 2.48", "Si49": "Cl73 2.07, Cl83 2.08, Cl81 2.08, Si41 2.48"}, "loewdin_charges_e": {"Si41": 0.02, "Si49": 0.85, "mean of all atoms": 0.04}, "gap_eV": {"r²SCAN+rVV10": 1.64, "HSE06-D3(BJ)": 2.09}, "band_edges_from_the_vacuum_eV": {"r²SCAN+rVV10": {"highest_filled": -6.39, "lowest_empty": -4.75}, "HSE06-D3(BJ)": {"highest_filled": -6.71, "lowest_empty": -4.62}}, "dipole_e_Å": -0.76}, {"state": "the arriving gas", "is": "an atom of Cl", "bonded_neighbours_Å": {"Cl85": "none"}, "loewdin_charges_e": {"Cl85": 0.01, "mean of all atoms": 0.01}, "moments_muB": {"molecule": 1.0, "Cl85": 1.0}}, {"state": "the adsorbed complex", "is": "a minimum off the path, the lowest that was found with the gas whole, which may lie at another site", "energy_eV": -0.41, "lengths_Å": {"Cl85–Cl83": 2.68, "Cl85–Cl82": 3.5}, "bonded_neighbours_Å": {"Cl82": "Si52 2.10, Si49 2.69", "Cl83": "Si49 2.14", "Cl85": "none"}, "loewdin_charges_e": {"Cl82": -0.13, "Cl83": -0.1, "Cl85": -0.2, "mean of all atoms": 0.04}, "moments_muB": {"cell": 1.0, "Cl85": 0.75, "Cl83": 0.21}, "gap_eV": {"r²SCAN+rVV10": 0.79, "HSE06-D3(BJ)": 1.48}, "dipole_e_Å": -1.05}, {"state": "the path's start", "is": "a minimum", "energy_eV": -0.35, "lengths_Å": {"Si49–Cl85": 4.28, "Si49–Si41": 2.48}}, {"state": "the saddle", "is": "a saddle", "energy_eV": 0.09, "lengths_Å": {"Si49–Cl85": 2.93, "Si49–Si41": 2.63}, "angles_deg": {"Si41–Si49–Cl85": 136}, "imaginary_wavenumber_per_cm": 262, "bonded_neighbours_Å": {"Si41": "Si50 2.39, Si37 2.42, Si34 2.46, Si49 2.63", "Si49": "Cl83 2.04, Cl73 2.06, Cl81 2.06, Si41 2.63", "Cl85": "none"}, "loewdin_charges_e": {"Si41": 0.03, "Si49": 0.93, "Cl85": -0.34, "mean of all atoms": 0.04}, "moments_muB": {"cell": 1.0, "Cl85": 0.47}, "gap_eV": {"r²SCAN+rVV10": 0.22, "HSE06-D3(BJ)": 0.4}, "dipole_e_Å": -1.16}, {"state": "the path's end", "is": "a minimum", "energy_eV": -4.77, "lengths_Å": {"Si49–Cl85": 2.02, "Si49–Si41": 6.64}, "bonded_neighbours_Å": {"Si41": "Si37 2.32, Si50 2.32, Si34 2.34", "Si49": "Cl85 2.02, Cl81 2.02, Cl83 2.02, Cl73 2.03", "Cl85": "Si49 2.02"}, "loewdin_charges_e": {"Si41": 0.04, "Si49": 1.17, "Cl85": -0.2, "mean of all atoms": 0.05}, "moments_muB": {"cell": 1.0, "Si41": 0.48}, "gap_eV": {"r²SCAN+rVV10": 0.82, "HSE06-D3(BJ)": 1.16}, "dipole_e_Å": -0.65}, {"state": "the surface after the step", "is": "a minimum", "bonded_neighbours_Å": {"Si41": "Si37 2.31, Si50 2.32, Si34 2.34"}, "loewdin_charges_e": {"Si41": 0.04, "mean of all atoms": 0.04}, "moments_muB": {"cell": 1.0, "Si41": 0.48}, "gap_eV": {"r²SCAN+rVV10": 0.83, "HSE06-D3(BJ)": 1.16}, "band_edges_from_the_vacuum_eV": {"r²SCAN+rVV10": {"highest_filled": -5.65, "lowest_empty": -4.82}, "HSE06-D3(BJ)": {"highest_filled": -5.88, "lowest_empty": -4.72}}, "dipole_e_Å": -0.65}, {"state": "the leaving gas", "is": "a molecule of SiCl₄", "lengths_Å": {"Si49–Cl85": 2.02}, "bonded_neighbours_Å": {"Si49": "Cl73 2.02, Cl85 2.02, Cl83 2.02, Cl81 2.02", "Cl85": "Si49 2.02"}, "loewdin_charges_e": {"Si49": 1.19, "Cl85": -0.2, "mean of all atoms": 0.08}, "homo_lumo_gap_eV": {"r²SCAN+rVV10": 7.08, "HSE06-D3(BJ)": 7.89}}]}, "structures": {"about": "Positions in Å of the reacting groups and the atoms that hold them, with the vacuum along +z. The minima and saddles are r²SCAN+rVV10's. The slab is periodic in its plane, so two bonded atoms may be printed a cell apart.", "the path's start": "Si34 2.78 8.09 12.63; Si37 5.38 5.47 12.44; Si41 4.22 6.78 14.10; Si49 3.55 6.30 16.43; Si50 6.21 7.74 14.97; Cl73 3.10 8.30 16.62; Cl81 5.37 5.82 17.32; Cl83 2.31 5.54 17.90; Cl85 5.28 8.96 19.31", "the saddle": "Si34 2.80 8.09 12.65; Si37 5.38 5.47 12.47; Si41 4.25 6.79 14.16; Si49 3.75 6.50 16.72; Si50 6.28 7.73 15.00; Cl73 3.08 8.42 16.45; Cl81 5.51 5.57 17.27; Cl83 2.34 5.62 17.90; Cl85 4.49 7.88 19.19", "the path's end": "Si34 2.74 8.16 12.44; Si37 5.43 5.42 12.26; Si41 4.21 6.80 13.66; Si49 3.52 4.81 19.96; Si50 5.94 7.62 14.98; Cl73 2.46 5.98 18.69; Cl81 5.50 5.11 19.63; Cl83 3.06 2.87 19.63; Cl85 3.07 5.31 21.86"}, "notes_on_the_results": {"doubts": ["The layer is crowded, with a Cl of the reacting atom 3.07 Å from another atom's, and the energies include that strain or its relief.", "Another proposed path, which might be lower, came to nothing in DFT. The etchant had already reacted where the path began."]}, "run_times": ["r²SCAN+rVV10 relaxation, with the learned potential PET-MAD choosing the steps, 15 runs (80 to 85 atoms): 36 to 1,363 s each on 16 vCPUs (AMD EPYC, AMD EPYC 9755, Intel Xeon, Intel Xeon Platinum 8488C).", "r²SCAN+rVV10 single point, with a search for lower electronic states, 18 runs (80 to 85 atoms): 65 to 437 s each on 16 vCPUs (AMD EPYC, AMD EPYC 9755, Intel Xeon, Intel Xeon 6975P-C).", "search for the lowest product with the learned potential PET-MAD and D3(BJ), 3 runs (82 to 85 atoms): 134 to 434 s each on 16 vCPUs (AMD EPYC, Intel Xeon).", "r²SCAN+rVV10 relaxation of a molecule in the DFT code, with the learned potential PET-MAD choosing the steps, 4 runs (1 to 5 atoms): 10 to 75 s each on 8 vCPUs (AMD EPYC, Intel Xeon).", "r²SCAN+rVV10 single point of a molecule in the DFT code, with a search for lower electronic states, 4 runs (1 to 5 atoms): 13 to 127 s each on 8 vCPUs (AMD EPYC).", "relaxations with the learned potential PET-MAD and D3(BJ) (84 atoms): 232 s on 8 vCPUs (AMD EPYC).", "search for the step's paths with the learned potential PET-MAD and D3(BJ) (85 atoms): 363 s on 16 vCPUs (AMD EPYC).", "starts for a second search with the learned potential PET-MAD and D3(BJ) (85 atoms): 99 s on 8 vCPUs (AMD EPYC).", "searches for saddles and their ends with a learned potential, and not DFT (85 atoms): 45 s on one shared H100.", "single points on a second search's paths with the learned potential PET-MAD and D3(BJ) (85 atoms): 58 s on 4 vCPUs (AMD EPYC).", "r²SCAN+rVV10 search for saddles and their ends in the DFT code, with the learned potential PET-MAD choosing the steps (85 atoms): 2,942 s on 16 vCPUs (AMD EPYC).", "first guesses at the step's saddles with the learned potential PET-MAD and D3(BJ) (85 atoms): 140 s on 16 vCPUs (AMD EPYC).", "relaxations with a learned potential, and not DFT (80 atoms): 9 s on one shared H100.", "checks of the proposed structures with the learned potential PET-MAD and D3(BJ) (85 atoms): 35 s on 8 vCPUs (Intel Xeon).", "rev-vdW-DF2 single point of a molecule in the DFT code, with a search for lower electronic states, 2 runs (1 to 5 atoms): 12 to 102 s each on 8 vCPUs (AMD EPYC).", "RPBE single point of a molecule in the DFT code, with a search for lower electronic states, 2 runs (1 to 5 atoms): 7 to 35 s each on 8 vCPUs (AMD EPYC).", "HSE06-D3(BJ) single point of a molecule in the DFT code, with a search for lower electronic states, 2 runs (1 to 5 atoms): 13 to 33 s each on 8 vCPUs (AMD EPYC).", "rev-vdW-DF2 single point, with a search for lower electronic states (84 atoms): 89 s on 16 vCPUs (Intel Xeon).", "RPBE single point, with a search for lower electronic states (84 atoms): 37 s on 16 vCPUs (AMD EPYC).", "HSE06-D3(BJ) single point, with a search for lower electronic states (84 atoms): 14 s on one H200.", "rev-vdW-DF2 single points on 4 structures in the DFT code, with a search for lower electronic states (85 atoms): 548 s on 16 vCPUs (Intel Xeon Platinum 8375C).", "RPBE single points on 4 structures in the DFT code, with a search for lower electronic states (85 atoms): 367 s on 16 vCPUs (Intel Xeon 6975P-C).", "HSE06-D3(BJ) single points on 4 structures in the DFT code, with a search for lower electronic states (85 atoms): 72 s on one H100.", "r²SCAN+rVV10 force constants by finite differences in the DFT code, 5 runs (80 to 85 atoms): 400 to 1,902 s each on 16 vCPUs (AMD EPYC, Intel Xeon, Intel Xeon 6975P-C).", "r²SCAN+rVV10 force constants by finite differences in the DFT code, 2 runs (1 to 5 atoms): 55 to 80 s each on 8 vCPUs (AMD EPYC).", "search for open lines to the bond with the learned potential PET-MAD and D3(BJ) (85 atoms): 1,093 s on 16 vCPUs (AMD EPYC).", "r²SCAN+rVV10 search for a direct attack in the DFT code, with the learned potential PET-MAD choosing the steps, 5 runs (85 atoms): 2,080 to 5,741 s each on 16 vCPUs (AMD EPYC, Intel Xeon).", "single points of a molecule or a capped cluster in HSE06-D3(BJ), ωB97M-V, r²SCAN+rVV10, in a triple-zeta basis, in the DFT code, 7 runs (1 to 30 atoms): 4 to 634 s each on 8 vCPUs (AMD EPYC, AMD EPYC 9755, Intel Xeon)."]}